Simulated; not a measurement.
{"formula": "BaSbO(BO3)", "space_group": "Pnma", "property": "point defect", "of": {"defect": "Te on Sb's site"}, "method": {"name": "DD-RSH-CAM supercell at one k-point, with the atoms held where r²SCAN left them after a search in PBEsol, and corrected for its size", "program": "VASP 6.6.1, with our DFT code for the band gap and the permittivities, and pydefect 0.10.1 for the correction", "known_error": "Seventeen donors' levels were 0.19 eV from measured ones on average, but the six deeper than 0.1 eV were 0.4 off and the worst 1.7."}, "notes": ["Charges from +1 to −3 were calculated, in a supercell of 56 atoms whose images lie 10.0 Å apart. There, at one mean-value k-point, away from Γ, VASP relaxed 16 defect structures with PBEsol, and then, with r²SCAN, the best at each charge that the defect held. A relaxation stops, often at its first step in the second functional, once it is predicted to gain under 4 meV more in the first or 8 meV in the second, and that gain is counted. One that runs out of steps may have up to 50 meV left. The size correction (after Kumagai and Oba) uses a static permittivity of 7 to over 200 by axis.", "Only the nearest neighbours are listed, so longer bonds may be left out.", "In our tests on nine oxides of Zn, Cd or main-group metals, DD-RSH-CAM's gap was always wider than the measured one, by 0.7 eV on average. So this gap may be too wide, and levels may lie nearer one edge or both than is given.", "The remaining notes are on the crystal's structure and ground state.", "The gap in r²SCAN is typically 20 to 30% too narrow, by our tests."], "caution": "Some of these results are doubtful; see the notes after them.", "values": {"host_band_gap_eV": 6.09, "stable_charges": [1, -1, -3], "transition_levels": [{"charges": "+1/-1", "above_valence_band_eV": 3.74, "below_conduction_band_eV": 2.35}, {"charges": "-1/-3", "above_valence_band_eV": 3.8, "below_conduction_band_eV": 2.29}]}, "structure": {"cell": {"a": 8.662, "b": 5.076, "c": 9.824}, "sites": [["Ba", "4c", 0.0063, 0.25, 0.1883], ["Sb", "4c", 0.1964, 0.25, 0.5523], ["B", "4c", 0.298, 0.25, 0.9511], ["O", "4c", 0.3036, 0.25, 0.0908], ["O", "4c", 0.4132, 0.25, 0.5802], ["O", "8d", 0.2061, 0.5101, 0.3856]], "relaxed_in": "r²SCAN", "starting_structure": "a guess, made by putting other elements into another crystal's structure, and relaxing or resizing it with learned potentials"}, "ground_state": {"method": "r²SCAN", "program": "our DFT code", "energy_above_hull_meV_per_atom": 0, "magnetic_order": "none"}, "notes_on_the_results": {"notes": ["VASP then ran DD-RSH-CAM on five of the defect's structures and on the perfect cell, with the atoms held. Those are the states that were stable in r²SCAN or might become so, and the hybrid hasn't tested any other charge. The valence-band top is the perfect cell's highest level, moved by r²SCAN's step from its k-point to the true top, and the gap of 6.1 eV is DD-RSH-CAM's by our DFT code. These values leave out spin–orbit coupling, which narrows the ground state's gap by 0.02 eV. DD-RSH-CAM's share of exact exchange falls from 100% at short range to 28% at long range, which is the inverse of the crystal's electronic permittivity, and is half way between at 0.4 Å.", "As the Fermi level rises through the gap, the defect's charge goes from +1 to −1, then −3. (+1/−1) lies 3.74 eV above the valence-band top and 2.35 eV below the conduction-band bottom. It takes more than one electron at once (negative U), and there the charge 0 lies 0.53 eV higher. (−1/−3) lies 3.80 eV above the valence-band top and 2.29 eV below the conduction-band bottom. It takes more than one electron at once (negative U), and there the charge −2 lies 0.24 eV higher.", "Counting from the valence-band top, the study from r²SCAN's energies, in HSE06's gap of 4.8 eV, has (+1/−1) at 2.76 eV; (−1/−3) at 2.94 eV. That puts (+1/−1) 2.07 eV and (−1/−3) 1.90 eV below HSE06's conduction-band bottom.", "At a charge of +1, it has 3 O at 1.83 to 2.03 Å, where Sb had 3 O at 1.90 to 2.10 Å. At a charge of −1, it has 3 O at 1.93 to 2.21 Å, where Sb had 3 O at 1.90 to 2.10 Å (of which 2 O are now 3.05 Å away), and lies 0.3 Å off the site, and 2 O atoms have moved 0.8 Å away from the defect's site. At a charge of −3, it has 2 O at 2.25 to 2.29 Å, where Sb had 3 O at 1.90 to 2.10 Å (of which 2 O are now 2.95 to 3.53 Å away), and lies 0.3 Å off the site, and 2 O atoms have moved 1.1 to 1.4 Å away from the defect's site.", "At a charge of −2, DD-RSH-CAM leaves a force of 2.0 eV/Å, net of any in the perfect cell, on an atom of a localised state that misses being stable by 0.24 eV, so that state might gain up to some tenths of an eV by relaxing."]}, "run_times": {"this_property": ["Our DFT code, r²SCAN DFPT permittivity and Born charges with their ground state (28 atoms, 24 k-points, further k-points of its own for the field's response): 21 s on 16 vCPUs (AMD EPYC).", "Our DFT code, RPA@r²SCAN dielectric matrix at one q-point with its ground state (28 atoms, 2 k-points, 1,802 empty bands, 150 eV screening cutoff): 92 s on 16 vCPUs (Intel Xeon).", "Our DFT code, DD-RSH-CAM single point (28 atoms, 18 k-points): 2.4 min on 16 vCPUs (Intel Xeon).", "Our DFT code, DD-RSH-CAM's screened stand-in single point with band energies (28 atoms, 18 k-points, bands at 3 k-points): 4.2 min on 16 vCPUs (Intel Xeon).", "Our DFT code, r²SCAN single point (28 atoms, 24 k-points): 21 s on 4 vCPUs (Intel Xeon).", "Our DFT code, HSE06 single point with band energies (28 atoms, 18 k-points, bands at 3 k-points): 99 s on 16 vCPUs (Intel Xeon).", "Our DFT code, r²SCAN single point with band energies (28 atoms, 54 k-points, bands at 4 k-points): 33 s on 4 vCPUs (Intel Xeon).", "Our DFT code, r²SCAN DFPT Γ-point phonons, permittivity and Born charges with their ground state (28 atoms, 24 k-points, further k-points of its own for the field's response): 96 s on 16 vCPUs (Intel Xeon).", "pydefect, finite-size charge corrections, 21 runs: 3 to 6 s each on 4 vCPUs, summing to 89 s.", "Its runs, timed or not, include those on the perfect crystal, and the semilocal search for the defect's structures."]}}